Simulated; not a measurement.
{"material": "Cmcm HfGe₂(021) on R-3m Sb(0001)", "family": "joints between two conductors", "design": {"substrate": "Sb", "film": "HfGe2", "fit": 1}, "method": "One abrupt interface between two stoichiometric slabs in vacuum, at 0 K, with the film strained to the substrate. Indices are on the axes of each space group's standard setting. Each crystal was relaxed beforehand in r²SCAN+rVV10 in VASP. The learned potential PET-MAD ranked its faces and endings, and with D3 chose the arrangement, and but for magnetic metals and some other magnets set the film's thinning and inner displacements and each slab's far face, which DFT holds as they are. r²SCAN+rVV10 in our DFT code (PAW, 480 eV, dipole correction) relaxed up to 6 Å on each side of the interface, and the same atoms of each slab alone, for up to three pairs of endings. The values are those of the pair with the highest work of separation less the cost of its two cuts, which is the potential's less what the bare slabs gain in DFT.", "check_against_measurements": {"summary": "The works were compared with published values for 30 pairs. The 6 pairs of solid elements, whose values rest on estimated surface energies, were 0.27 J/m² off (root mean square), but the 24 of a metal on a carbide, nitride or boride, mostly measured as liquid drops and then raised by 28% (the median by which the solid metals' calculated surface energies exceed their liquids' measured surface tensions), were 1.3 J/m² too high on average, and their differences hardly beat predicting none (1.15 against 1.26 J/m²). The work functions of 41 faces, nearly all of elements, were 0.31 eV off, and 0.11 eV too low on average. Works between other compounds, and the distance, are unchecked. About a fifth of the library was added after this comparison: most of its magnets, ordered alloys and semimetals, every crystal of over 24 atoms, and those with Pr, Nd or a noble gas.", "properties": {"work of separation": {"bar": "missed, with an error in a change of 1.18 J/m², against a bar of 0.45 and 1.44 for predicting no change", "least_change_taken_as_resolved": "1.45 J/m²"}, "contact potential": {"bar": "missed, with an error in a change of 0.41 eV, against a bar of 0.30 and 0.82 for predicting no change", "least_change_taken_as_resolved": "0.45 eV"}}}, "warnings": ["Nothing tests how far the two crystals would react in time, or whether this interface could be grown. Other faces, endings or oxygen contents can give very different values."], "caution": "Some of these results are doubtful; see the notes after them.", "substrate": {"formula": "Sb", "space_group": "R-3m", "lattice_lengths_A": [4.33, 4.33, 11.337], "face": "(0001)", "cells_in_the_ending": 1, "outer_planes_before_relaxing": "Sb, Sb at 1.5 Å", "bare_work_function_eV": 4.27}, "film": {"formula": "HfGe2", "space_group": "Cmcm", "lattice_lengths_A": [3.78, 14.938, 3.733], "face": "(021)", "cells_in_the_ending": 1, "outer_planes_before_relaxing": "Ge, Ge at 0.4 Å, Hf₂ at 1.2 Å, Ge at 2.1 Å", "on_the_relaxed_bare_face": "each element's outermost atom lies at a depth of 0.0 Å for Ge and 1.2 Å for Hf", "note": "The lattice lengths are the unstrained crystal's, and the bare levels the strained film's.", "bare_work_function_eV": 4.78}, "fit": "3 cells of HfGe₂(021) on 6 of Sb(0001), with [1-12] along [1-210], in 97.4 Å² and 120 atoms; the film is strained by +3.1% and −0.2% in the plane and −0.6% along its normal", "values": {"work_of_separation_J_per_m2": 0.7, "shortest_distance_across_A": 2.73, "contact_potential_eV": 0.51}, "standard_errors": {}, "definitions": {"work_of_separation_J_per_m2": "The energy to part the interface into two relaxed slabs, with the film still strained.", "shortest_distance_across_A": "The shortest distance between an atom of the substrate and one of the film.", "contact_potential_eV": "The film's work function less the substrate's, on the bare faces that join."}, "search": ["the learned potential PET-MAD, with D3's dispersion, relaxed 32 placings, and has a work of separation of 0.84 J/m² for this one", "Sb ends, before relaxing and in one cell of its face, in Sb, Sb at 1.5 Å", "HfGe₂ ends, before relaxing and in one cell of its face, in Ge, Ge at 0.4 Å, Hf₂ at 1.2 Å, Ge at 2.1 Å"], "other_endings": [], "bonding": "shortest distance across 2.73 Å (Ge–Sb, the film's atom first); contacts within 1.17 times their covalent radii and 0.7 Å of both atoms' shortest: Ge–Sb 6.2 per nm² at 2.73–2.98 Å, Hf–Sb 5.1 per nm² at 3.02–3.30 Å", "structure": {"cell_A": [[-8.659, 0.0, 0.0], [2.165, -11.249, 0.0], [0.0, 0.0, 40.32]], "symbols": "Sb Sb Sb Sb Sb Sb Sb Sb Sb Sb Sb Sb Sb Sb Sb Sb Sb Sb Sb Sb Sb Sb Sb Sb Sb Sb Sb Sb Sb Sb Sb Sb Sb Sb Sb Sb Sb Sb Sb Sb Sb Sb Sb Sb Sb Sb Sb Sb Ge Ge Hf Hf Ge Ge Ge Ge Hf Hf Ge Ge Ge Ge Hf Hf Ge Ge Ge Ge Hf Hf Ge Ge Ge Ge Hf Hf Ge Ge Ge Ge Hf Hf Ge Ge Ge Ge Hf Hf Ge Ge Ge Ge Hf Hf Ge Ge Ge Ge Hf Hf Ge Ge Ge Ge Hf Hf Ge Ge Ge Ge Hf Hf Ge Ge Ge Ge Hf Hf Ge Ge", "substrate_atoms": 48, "positions_from_the_learned_potential_A": [[-4.33, -7.49, 6.61], [-2.16, -6.24, 8.11], [-4.32, -5.0, 10.43], [-2.16, -3.75, 11.92], [-2.16, -6.25, 14.18], [-4.3, -5.02, 15.7], [-4.33, -7.5, 17.92], [-2.17, -6.13, 19.42], [-6.49, -3.74, 6.61], [-4.33, -2.49, 8.11], [-6.49, -1.25, 10.43], [-4.33, -0.0, 11.92], [-4.33, -2.5, 14.18], [-6.52, -1.22, 15.75], [-6.28, -3.81, 17.96], [-4.03, -2.38, 19.34], [0.0, -7.49, 6.61], [-6.49, -6.24, 8.11], [0.0, -5.0, 10.43], [-6.49, -3.75, 11.92], [-6.49, -6.25, 14.18], [0.05, -4.98, 15.67], [-0.03, -7.52, 18.03], [-6.47, -6.32, 19.54], [-2.16, -3.74, 6.61], [0.0, -2.49, 8.11], [-2.16, -1.25, 10.43], [-0.0, -0.0, 11.92], [0.0, -2.5, 14.18], [-2.2, -1.23, 15.67], [-2.06, -3.78, 17.75], [0.12, -2.62, 19.35], [-2.16, -11.24, 6.61], [0.0, -9.99, 8.11], [-2.16, -8.75, 10.43], [-0.0, -7.5, 11.92], [0.0, -10.0, 14.18], [-2.17, -8.74, 15.69], [-2.3, -11.2, 17.77], [-0.27, -9.94, 19.61], [-6.49, -11.24, 6.61], [-4.33, -9.99, 8.11], [-6.49, -8.75, 10.43], [-4.33, -7.5, 11.92], [-4.33, -10.0, 14.18], [-6.5, -8.76, 15.69], [-0.21, -0.07, 17.92], [-4.53, -10.1, 19.39], [-0.85, -5.43, 33.71], [-5.69, -4.47, 33.45], [-2.25, -7.68, 32.53], [1.27, -6.89, 32.36], [-4.62, -6.22, 31.86], [-1.05, -5.47, 31.24], [-7.33, -4.89, 30.44], [-3.37, -7.92, 29.99], [-0.63, -7.33, 29.26], [-5.61, -6.47, 29.02], [-2.9, -5.87, 28.34], [0.47, -5.14, 27.95], [-5.81, -4.54, 27.07], [-1.72, -7.56, 26.67], [1.0, -6.98, 25.96], [-3.99, -6.11, 25.75], [-1.23, -5.53, 25.0], [-6.59, -4.81, 24.58], [-3.44, -7.95, 23.82], [-0.0, -7.19, 23.08], [-5.88, -6.58, 22.57], [-2.36, -5.77, 22.42], [0.38, -5.02, 21.56], [-4.55, -4.36, 21.34], [-0.12, -9.18, 33.71], [-4.97, -8.22, 33.45], [-3.69, -0.18, 32.53], [1.99, -10.64, 32.36], [-3.9, -9.97, 31.86], [-0.33, -9.22, 31.24], [-6.61, -8.64, 30.44], [-4.81, -0.42, 29.99], [0.09, -11.08, 29.26], [-4.89, -10.22, 29.02], [-2.18, -9.62, 28.34], [1.2, -8.89, 27.95], [-5.09, -8.29, 27.07], [-3.16, -0.06, 26.67], [1.72, -10.72, 25.97], [-3.27, -9.86, 25.76], [-0.52, -9.23, 25.0], [-5.85, -8.53, 24.58], [-4.91, -0.45, 23.84], [0.65, -10.89, 23.25], [-5.17, -10.36, 22.65], [-1.65, -9.56, 22.44], [1.32, -8.91, 21.64], [-3.74, -8.08, 21.36], [-1.57, -1.68, 33.71], [-6.42, -0.72, 33.45], [-2.97, -3.93, 32.53], [0.55, -3.14, 32.36], [-5.34, -2.47, 31.86], [-1.77, -1.72, 31.24], [-8.05, -1.14, 30.44], [-4.09, -4.17, 29.99], [-1.35, -3.58, 29.26], [-6.34, -2.72, 29.02], [-3.62, -2.12, 28.34], [-0.25, -1.39, 27.95], [-6.53, -0.8, 27.07], [-2.44, -3.81, 26.67], [0.27, -3.23, 25.97], [-4.71, -2.37, 25.76], [-1.97, -1.76, 25.01], [-7.3, -1.05, 24.62], [-4.19, -4.19, 23.79], [-0.78, -3.42, 23.21], [-6.64, -2.84, 22.69], [-3.12, -2.0, 22.44], [-0.34, -1.37, 21.71], [-5.29, -0.59, 21.38]], "relaxed_positions_A": [[-4.33, -7.49, 6.61], [-2.16, -6.24, 8.11], [-4.32, -5.0, 10.43], [-2.16, -3.75, 11.92], [-2.16, -6.25, 14.18], [-4.31, -4.99, 15.72], [-4.35, -7.48, 17.95], [-2.16, -6.15, 19.48], [-6.49, -3.74, 6.61], [-4.33, -2.49, 8.11], [-6.49, -1.25, 10.43], [-4.33, 0.0, 11.92], [-4.33, -2.5, 14.18], [-6.5, -1.22, 15.76], [-6.28, -3.77, 18.02], [-4.03, -2.34, 19.41], [0.0, -7.49, 6.61], [-6.49, -6.24, 8.11], [0.0, -5.0, 10.43], [-6.49, -3.75, 11.92], [-6.49, -6.25, 14.18], [0.03, -4.97, 15.71], [-0.01, -7.54, 18.09], [-6.48, -6.27, 19.59], [-2.16, -3.74, 6.61], [0.0, -2.49, 8.11], [-2.16, -1.25, 10.43], [0.0, 0.0, 11.92], [0.0, -2.5, 14.18], [-2.18, -1.23, 15.68], [-2.08, -3.81, 17.79], [0.07, -2.57, 19.36], [-2.16, -11.24, 6.61], [0.0, -9.99, 8.11], [-2.16, -8.75, 10.43], [0.0, -7.5, 11.92], [0.0, -10.0, 14.18], [-2.17, -8.72, 15.72], [-2.31, -11.18, 17.81], [-0.17, -9.99, 19.6], [-6.49, -11.24, 6.61], [-4.33, -9.99, 8.11], [-6.49, -8.75, 10.43], [-4.33, -7.5, 11.92], [-4.33, -10.0, 14.18], [-6.5, -8.73, 15.71], [-0.16, -0.05, 17.87], [-4.53, -10.06, 19.4], [-0.8, -5.44, 33.76], [-5.65, -4.48, 33.5], [-2.2, -7.69, 32.58], [1.31, -6.9, 32.41], [-4.58, -6.23, 31.91], [-1.01, -5.48, 31.29], [-7.29, -4.91, 30.49], [-3.33, -7.93, 30.04], [-0.59, -7.34, 29.31], [-5.57, -6.48, 29.07], [-2.86, -5.88, 28.39], [0.52, -5.15, 28.0], [-5.77, -4.56, 27.11], [-1.68, -7.57, 26.72], [1.05, -6.99, 26.0], [-3.94, -6.12, 25.8], [-1.21, -5.54, 25.05], [-6.54, -4.82, 24.62], [-3.43, -7.96, 23.87], [0.01, -7.19, 23.13], [-5.84, -6.59, 22.61], [-2.35, -5.78, 22.48], [0.39, -5.03, 21.62], [-4.54, -4.38, 21.41], [-0.08, -9.19, 33.76], [-4.93, -8.23, 33.5], [-3.65, -0.19, 32.58], [2.03, -10.65, 32.41], [-3.85, -9.98, 31.91], [-0.29, -9.23, 31.29], [-6.57, -8.66, 30.49], [-4.77, -0.43, 30.04], [0.14, -11.09, 29.31], [-4.85, -10.23, 29.07], [-2.13, -9.63, 28.39], [1.24, -8.9, 28.0], [-5.05, -8.31, 27.11], [-3.12, -0.08, 26.72], [1.76, -10.73, 26.01], [-3.23, -9.87, 25.8], [-0.5, -9.24, 25.05], [-5.82, -8.55, 24.61], [-4.89, -0.47, 23.88], [0.66, -10.92, 23.33], [-5.14, -10.36, 22.63], [-1.63, -9.56, 22.51], [1.3, -8.92, 21.72], [-3.74, -8.08, 21.43], [-1.52, -1.69, 33.76], [-6.37, -0.73, 33.5], [-2.93, -3.94, 32.58], [0.59, -3.15, 32.41], [-5.3, -2.48, 31.91], [-1.73, -1.73, 31.29], [-8.01, -1.16, 30.49], [-4.05, -4.18, 30.04], [-1.31, -3.59, 29.31], [-6.29, -2.73, 29.07], [-3.58, -2.13, 28.39], [-0.2, -1.4, 28.0], [-6.49, -0.81, 27.11], [-2.4, -3.82, 26.72], [0.32, -3.24, 26.01], [-4.67, -2.38, 25.79], [-1.94, -1.77, 25.05], [-7.27, -1.04, 24.64], [-4.16, -4.22, 23.84], [-0.76, -3.46, 23.28], [-6.6, -2.85, 22.74], [-3.1, -2.03, 22.47], [-0.35, -1.38, 21.78], [-5.25, -0.57, 21.44]], "largest_force_eV_per_A": 0.029}, "notes_on_the_results": {"warnings": ["Sb has few states at its Fermi level, which its faces, strain or doping can therefore move, and it's calculated without spin–orbit coupling."]}, "run_times": ["structure search with the learned potential PET-MAD and D3 (120 atoms): 215 s on 16 vCPUs (AMD EPYC).", "r²SCAN+rVV10 relaxation of a slab in our DFT code, 3 runs (48 to 120 atoms): 41 to 302 s each on 16 vCPUs (AMD EPYC).", "r²SCAN+rVV10 single point of a slab in our DFT code (120 atoms): 560 s on 60 vCPUs (AMD EPYC).", "r²SCAN+rVV10 single point of a slab in our DFT code, 2 runs (48 to 72 atoms): 250 to 256 s each on 16 vCPUs (AMD EPYC)."]}